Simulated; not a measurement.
{"formula": "CsPb3Br7", "space_group": "C2/m", "property": "relaxed structure and formation energy", "method": {"name": "r²SCAN+rVV10", "program": "dft"}, "notes": ["A learned potential took the relaxation's first steps, and DFT finished it. No distortion of lower symmetry was looked for, except any that an order of spins or orbitals brings, so the crystal may be unstable against one.", "The values with spin–orbit coupling rest on a further run, with no atom moved. All the others leave it out. In our tests on four compounds of Pb, formation energies lay 0.12 eV per atom below measured enthalpies on average without the coupling, and 0.03 below with it.", "The hull is built from a list of measured and predicted phases of these elements, in the same method. Most of those were relaxed by a learned potential and then loosely by DFT, which in a few left the potential's cell as it was.", "Without spin–orbit coupling, which lowers free atoms of Tl, Pb, Bi and Po, the cohesive energy is too high.", "A label such as Pb1 counts that element's sites, in the structure's order.", "The formation energy is relative to bcc Cs, fcc Pb and solid Br₂.", "Our list of phases has no other structure of this formula, so none was compared.", "Without spin–orbit coupling, the gap in r²SCAN+rVV10 of a halide of Tl or Pb is typically about 10% too narrow.", "With spin–orbit coupling a gap in r²SCAN+rVV10 is usually too narrow, so it needn't be nearer the real one than the gap without."], "structure": {"cell": {"a": 9.438, "b": 11.027, "c": 7.437, "beta": 104.06}, "sites": [["Cs", "2a", 0, 0, 0], ["Pb", "2b", 0, 0.5, 0], ["Pb", "4h", 0, 0.2728, 0.5], ["Br", "2c", 0, 0, 0.5], ["Br", "4i", 0.3453, 0, 0.3062], ["Br", "8j", 0.1847, 0.2985, 0.2178]], "relaxed_in": "r²SCAN+rVV10", "before_relaxation": {"source": "a calculated one from the Alexandria database", "space_group": "C2/m", "cell": {"a": 10.009, "b": 11.129, "c": 7.693, "beta": 107.84}, "sites": [["Cs", "2a", 0, 0, 0], ["Pb", "2b", 0, 0.5, 0], ["Pb", "4h", 0, 0.2723, 0.5], ["Br", "2c", 0, 0, 0.5], ["Br", "4i", 0.3524, 0, 0.2885], ["Br", "8j", 0.1726, 0.2951, 0.23]]}}, "values": {"formation_energy_eV_per_atom": -1.222, "energy_above_hull_meV_per_atom": 44, "cohesive_energy_eV_per_atom": 3.08, "band_gap_eV": 2.87, "gap_is_direct": false, "least_direct_gap_eV": 2.95, "density_g_per_cm3": 5.81, "volume_Å3_per_atom": 34.13, "magnetic_order": "none", "formation_energy_with_spin_orbit_eV_per_atom": -1.144, "band_gap_with_spin_orbit_eV": 2.38, "least_direct_gap_with_spin_orbit_eV": 2.4, "dimensions_of_bonding": 3, "is_polar": false, "nearest_neighbours_Å": {"Pb–Br": 2.99, "Cs–Br": 3.49}, "neighbours": {"Cs": "12 Br at 3.49 to 4.33 Å [distorted CsBr₁₂ icosahedron]", "Pb1": "6 Br (2 at 2.99 and 4 at 3.04 Å) [PbBr₆ octahedron, angles 85 to 95°]", "Pb2": "7 Br at 3.01 to 3.29 Å [PbBr₇ pentagonal bipyramid]", "Br1": "2 Pb at 3.01 Å (180° apart) and 2 Cs at 3.72 Å", "Br2": "3 Pb (1 at 2.99 and 2 at 3.08 Å) and 1 Cs at 3.49 Å", "Br3": "3 Pb (1 at 3.04, 1 at 3.05 and 1 at 3.29 Å) and 2 Cs at 3.89 and 4.33 Å"}, "lowest_mixture_of_other_formulas": [{"formula": "CsPb2Br5", "space_group": "I4/mcm", "share_of_atoms": 0.727, "formation_energy_eV_per_atom": -1.345, "structure_is_from": "the Materials Project"}, {"formula": "PbBr2", "space_group": "Pnma", "share_of_atoms": 0.273, "formation_energy_eV_per_atom": -1.055, "structure_is_from": "the Materials Project"}], "energy_above_that_mixture_meV_per_atom": 44}, "notes_on_the_results": {"notes": ["Through its 6 Br, Pb1 shares edges with 4 Pb, and corners with 4 Pb (Pb–Br–Pb 146°). Through its 7 Br, Pb2 shares edges with 5 Pb, and corners with 3 Pb. That count leaves out Cs.", "No moments survive from a start with parallel spins.", "The band gap is indirect, from a point near k = (0.21, 0.79, −0.16) to a point near k = (0.01, 0.41, 0.5). The least direct gap lies at the zone-boundary point k = (0.5, 0.5, 0). Here k is in the reciprocal axes of the conventional cell."], "on_the_method": {"known_error": "On compounds with a large volume per atom in our tests, it missed measured formation enthalpies by 0.06 eV per atom and volumes by 1.7% on average. Its competing phases and elements may have used any of our builds. Put on one zero, their energies agreed within 0.13 meV per atom in nine of ten, but about one magnetic run in fifty ended in another state."}}, "run_times": {"relaxation_and_ground_state": ["The learned potential PET-MAD, first guess at the structure, which DFT may not use (11 atoms): 12 s on 4 vCPUs (AMD EPYC).", "r²SCAN+rVV10 single point, 2 runs (11 atoms): 10 s (18 k-points) and 22 s (3×3×3 k-mesh, spin-polarised) on 4 vCPUs (Intel Xeon).", "r²SCAN+rVV10 single point (11 atoms, 5×5×5 k-mesh): 11 s on 16 vCPUs (Intel Xeon).", "r²SCAN+rVV10 relaxation (11 atoms, 3×3×3 k-mesh, 6 steps): 10 s on 16 vCPUs (Intel Xeon).", "r²SCAN+rVV10 single point with band energies, 3 runs (11 atoms, 24 k-points): from 9 s (bands at 44 k-points) to 16 s (bands at 63 k-points) on 16 vCPUs (Intel Xeon), summing to 41 s.", "r²SCAN+rVV10+SOC single point with band energies, 2 runs (11 atoms, 18 k-points): 19 s (bands at 11 k-points) and 32 s (with a search for the band edges over many further k-points) on 16 vCPUs (Intel Xeon).", "Together these used 33 vCPU-minutes."]}}